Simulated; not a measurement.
{"formula": "Ba3Fe2WO9", "space_group": "P-3m1", "property": "effective masses", "method": {"name": "r²SCAN+U without spin–orbit coupling or phonons, as the bare bands' conductivity masses, averaged over each edge's carriers at 300 K", "program": "The DFT code and BoltzTraP2 26.3.1"}, "notes": ["A carrier's mass is the harmonic mean over directions.", "The distance to the next band is the least at one k-point, among the states within 0.1 eV of the edge.", "Spin–orbit coupling on its heavy atoms can change the masses markedly.", "The moments are held in their order, which a real crystal may have lost at 300 K. Another order, even of nearly the same energy, can halve or double a heavy mass.", "These masses can depend strongly on the U, and with the same U two codes differed by a quarter in one of our tests. Real carriers in such a crystal may hop as small polarons, which are left out.", "The remaining notes are on the crystal's structure and ground state.", "In our tests on oxides, the gap in r²SCAN with a U missed measured ones by 0.5 eV on average, and was about as often too wide as too narrow.", "r²SCAN+U can choose the wrong magnetic order, or give one to a crystal that really has none."], "caution": "Some of these results are doubtful; see the notes after them.", "values": {"electron_mass_mₑ": 3.9, "electron_masses_by_direction_mₑ": {"in the ab plane": 3.2, "along c": 7.1}, "electron_density_of_states_mass_mₑ": 5.5, "effective_density_of_conduction_states_at_300_K_per_cm3": 3.2e+20, "conduction_bottom_at": "Γ", "distance_to_the_next_conduction_band_of_its_spin_eV": 0.05, "hole_mass_mₑ": 1.5, "hole_masses_by_direction_mₑ": {"in the ab plane": 1.2, "along c": 2.6}, "hole_density_of_states_mass_mₑ": 4.3, "effective_density_of_valence_states_at_300_K_per_cm3": 2.2e+20, "valence_top_at": "A", "distance_to_the_next_valence_band_of_its_spin_eV": 0.0}, "structure": {"cell": {"a": 5.712, "c": 7.024}, "sites": [["Ba", "1a", 0, 0, 0], ["Ba", "2d", "1/3", "2/3", 0.3281], ["Fe", "2d", "1/3", "2/3", 0.8524], ["W", "1b", 0, 0, 0.5], ["O", "3e", 0.5, 0, 0], ["O", "6i", 0.1598, 0.8402, 0.6579]], "relaxed_in": "r²SCAN+U (U = 2.5 eV on Fe and 3 eV on W)", "starting_structure": "a calculated one from the Alexandria database"}, "ground_state": {"method": "r²SCAN+U", "program": "dft", "energy_above_hull_meV_per_atom": 0, "magnetic_order": "antiferromagnetic"}, "notes_on_the_results": {"notes": ["Two bands of one spin meet at the valence top, to within 5 meV."], "on_the_method": {"known_error": "We have no test on magnets or on bands as narrow as its electrons', whose masses depend strongly on the functional and the U, and whose real carriers often hop as small polarons."}}, "run_times": {"this_property": ["r²SCAN+U single point with band energies, 6 runs (15 atoms, 243 k-points, spin-polarised): from 18 s (bands at 38 k-points) to 69 s (bands at 320 k-points) on 16 vCPUs (AMD EPYC), summing to 4.4 min.", "BoltzTraP2, band interpolation and Boltzmann transport (15 atoms, 16 bands, 603 irreducible k-points): 35 s on 4 vCPUs (AMD EPYC).", "Together these used 73 vCPU-minutes."]}}